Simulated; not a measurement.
{"formula": "GeSiS3", "space_group": "P2_1/c", "property": "point defect", "of": {"defect": "S vacancy", "site": ["S", "4e", 0.5084, 0.7355, 0.8039]}, "method": {"name": "DD-RSH-CAM supercell at one k-point, with the atoms held where r²SCAN+rVV10 left them after a search in PBEsol, and corrected for its size", "program": "VASP 6.6.1, with our DFT code for the band gap and the permittivities, and pydefect 0.10.1 for the correction", "known_error": "Seven anion vacancies' levels were 0.2 eV from measured ones on average."}, "notes": ["Charges from +2 to −2 were calculated, in a supercell of 60 atoms whose images lie 10.5 Å apart. There, at one mean-value k-point, away from Γ, VASP relaxed 17 defect structures with PBEsol, and then, with r²SCAN+rVV10, the best at each charge that the defect held. A relaxation stops, often at its first step in the second functional, once it is predicted to gain under 4 meV more in the first or 8 meV in the second, and that gain is counted. One that runs out of steps may have up to 50 meV left. The size correction (after Kumagai and Oba) uses a static permittivity of 5.9 to 14.5 by axis. Of three sites it is on the one that is lowest at a charge of +2, by 0.43 and 0.62 eV in PBEsol. Its other charges were started only there, and on another site its levels may differ.", "Only the nearest neighbours are listed, so longer bonds may be left out.", "The remaining notes are on the crystal's structure and ground state.", "The gap in r²SCAN+rVV10 is typically 20 to 30% too narrow, by our tests."], "caution": "Some of these results are doubtful; see the notes after them.", "values": {"host_band_gap_eV": 3.27, "stable_charges": [2, 0, -2], "further_charges_may_be_stable": true, "transition_levels": [{"charges": "+2/0", "above_valence_band_eV": 1.49, "below_conduction_band_eV": 1.78}, {"charges": "0/-2", "above_valence_band_eV": 2.5, "below_conduction_band_eV": 0.77}]}, "structure": {"cell": {"a": 7.05, "b": 10.491, "c": 6.562, "beta": 107.14}, "sites": [["Ge", "4e", 0.1244, 0.0429, 0.2774], ["Si", "4e", 0.3083, 0.7245, 0.4861], ["S", "4e", 0.0492, 0.664, 0.9], ["S", "4e", 0.2169, 0.5296, 0.4398], ["S", "4e", 0.5084, 0.7355, 0.8039]], "relaxed_in": "r²SCAN+rVV10", "starting_structure": "a calculated one from the Alexandria database"}, "ground_state": {"method": "r²SCAN+rVV10", "program": "our DFT code", "energy_above_hull_meV_per_atom": 26, "magnetic_order": "none"}, "notes_on_the_results": {"notes": ["VASP then ran DD-RSH-CAM on six of the defect's structures and on the perfect cell, with the atoms held. Those are the states that were stable in r²SCAN or might become so, and the hybrid hasn't tested any other charge. The valence-band top is the perfect cell's highest level, moved by r²SCAN's step from its k-point to the true top, and the gap of 3.3 eV is DD-RSH-CAM's by our DFT code. DD-RSH-CAM's share of exact exchange falls from 100% at short range to 17% at long range, which is the inverse of the crystal's electronic permittivity, and is half way between at 0.4 Å.", "As the Fermi level rises through the gap, the defect's charge seems to go from +2 to 0, then −2. (+2/0) lies 1.49 eV above the valence-band top and 1.78 eV below the conduction-band bottom. It takes more than one electron at once (negative U), and there the charge +1 lies 1.07 eV higher. (0/−2) lies 2.50 eV above the valence-band top and 0.77 eV below the conduction-band bottom. It takes more than one electron at once (negative U), and there the charge −1 lies 0.12 eV higher.", "Counting from the valence-band top, the study from r²SCAN+rVV10's energies, in HSE06's gap of 2.9 eV, has (+2/0) at 1.05 eV; (0/−2) at 2.19 eV. That puts (+2/0) 1.85 eV and (0/−2) 0.71 eV below HSE06's conduction-band bottom.", "At a charge of +2, one Si atom nearby moves 1.2 Å away from the site, and then has 4 S at 2.07 to 2.23 Å, while one other Si atom moves 1.2 Å away from the site. At a charge of 0, its 2 nearest Si (at first 2.15 Å away) move about 0.15 Å inwards. At a charge of −2, one Ge atom nearby moves 1.1 Å towards the site, and then has 4 S at 2.48 to 2.95 Å, while one other Ge atom moves 0.6 Å towards the site.", "The study in r²SCAN has these doubts, which the hybrid hasn't tested. A separate search, for the crystal's doping limits, found this defect lower, with a formation energy at the valence-band top of 3.35 eV at a charge of −1, 5.41 eV at −2 and 8.00 eV at −3, though perhaps on another site. So a stable charge or a level may be missing or wrong here."]}, "run_times": {"this_property": ["Our DFT code, r²SCAN DFPT permittivity and Born charges with their ground state (20 atoms, 32 k-points, further k-points of its own for the field's response): 4 s on one H100 GPU.", "Our DFT code, RPA@r²SCAN dielectric matrix at one q-point with its ground state (20 atoms, 2 k-points, 1,935 empty bands, 150 eV screening cutoff): 96 s on 16 vCPUs (AMD EPYC).", "Our DFT code, DD-RSH-CAM single point (20 atoms, 24 k-points): 86 s on 16 vCPUs (AMD EPYC).", "Our DFT code, DD-RSH-CAM's screened stand-in single point with band energies (20 atoms, 24 k-points, bands at 2 k-points): 3.8 min on 16 vCPUs (AMD EPYC).", "Our DFT code, r²SCAN single point, 2 runs (20 atoms): 10 s (24 k-points) and 17 s (90 k-points) on 4 vCPUs (Intel Xeon 6975P-C).", "Our DFT code, r²SCAN single point with band energies, 3 runs (20 atoms, 24 k-points): from 11 s (bands at 17 k-points) to 36 s (bands at 78 k-points) on 4 vCPUs, summing to 65 s.", "Our DFT code, r²SCAN single point with band energies (20 atoms, 48 k-points, bands at 4 k-points): 3 s on one H100 GPU.", "Our DFT code, HSE06 single point with band energies (20 atoms, 24 k-points, bands at 2 k-points): 3.9 min on 16 vCPUs (AMD EPYC).", "Our DFT code, r²SCAN DFPT Γ-point phonons, permittivity and Born charges with their ground state (20 atoms, 32 k-points, further k-points of its own for the field's response): 2.5 min on 4 vCPUs (AMD EPYC 9R45).", "pydefect, finite-size charge corrections, 24 runs: 2 to 9 s each on 4 vCPUs, summing to 60 s.", "Its runs, timed or not, include those on the perfect crystal, and the semilocal search for the defect's structures."]}}